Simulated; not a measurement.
{"formula": "Y3ScSe6", "space_group": "R-3", "property": "relaxed structure and formation energy", "method": {"name": "r²SCAN+rVV10", "program": "dft"}, "notes": ["A learned potential took the relaxation's first steps, and DFT finished it. No distortion of lower symmetry was looked for, except any that an order of spins or orbitals brings, so the crystal may be unstable against one.", "The hull is built from a list of measured and predicted phases of these elements, in the same method. Most of those were relaxed by a learned potential and then loosely by DFT, which in a few left the potential's cell as it was.", "In our tests the cohesive energies of 22 transition metals missed by 0.4 eV per atom on average, and a compound carries its elements' errors in proportion.", "A label such as Sc1 counts that element's sites, in the structure's order.", "The formation energy is relative to hcp Y (ferromagnetic in r²SCAN+rVV10, unlike the real metal; the moments lower that metal by about 40 meV per Y atom), hcp Sc (ferromagnetic in r²SCAN+rVV10, unlike the real metal; the moments lower that metal by about 40 meV per Sc atom) and trigonal Se.", "Our list of phases has no other structure of this formula, so none was compared.", "The gap in r²SCAN+rVV10 is typically 20 to 30% too narrow, by our tests."], "values": {"formation_energy_eV_per_atom": -2.096, "energy_above_hull_meV_per_atom": 42, "cohesive_energy_eV_per_atom": 5.44, "band_gap_eV": 2.37, "gap_is_direct": false, "least_direct_gap_eV": 2.39, "density_g_per_cm3": 4.72, "volume_Å3_per_atom": 27.65, "magnetic_order": "none", "dimensions_of_bonding": 3, "is_polar": false, "nearest_neighbours_Å": {"Sc–Se": 2.66, "Y–Se": 2.8}, "neighbours": {"Y": "6 Se at 2.80 to 2.92 Å", "Sc1": "6 Se at 2.66 Å [ScSe₆ octahedron, angles 86 to 94°]", "Sc2": "6 Se at 2.70 Å [ScSe₆ octahedron, angles 86 to 94°]", "Se1": "1 Sc at 2.70 Å and 3 Y (1 at 2.83, 1 at 2.88 and 1 at 2.92 Å)", "Se2": "1 Sc at 2.66 Å and 3 Y (1 at 2.80, 1 at 2.83 and 1 at 2.91 Å)"}, "lowest_mixture_of_other_formulas": [{"formula": "Y2Se3", "space_group": "Fddd", "share_of_atoms": 0.75, "formation_energy_eV_per_atom": -2.192, "structure_is_from": "the Materials Project"}, {"formula": "Sc2Se3", "space_group": "Fddd", "share_of_atoms": 0.25, "formation_energy_eV_per_atom": -1.976, "structure_is_from": "the Materials Project"}], "energy_above_that_mixture_meV_per_atom": 42}, "structure": {"cell": {"a": 11.706, "c": 13.979}, "sites": [["Y", "18f", 0.0534, 0.2726, 0.2001], ["Sc", "3a", 0, 0, 0], ["Sc", "3b", 0, 0, 0.5], ["Se", "18f", 0.0176, 0.2027, 0.396], ["Se", "18f", 0.0323, 0.1931, 0.8826]], "relaxed_in": "r²SCAN+rVV10", "before_relaxation": {"source": "a calculated one from the Alexandria database", "space_group": "R-3", "cell": {"a": 11.802, "c": 14.1}, "sites": [["Y", "18f", 0.0536, 0.2728, 0.2], ["Sc", "3a", 0, 0, 0], ["Sc", "3b", 0, 0, 0.5], ["Se", "18f", 0.0187, 0.2036, 0.3965], ["Se", "18f", 0.0326, 0.1929, 0.8822]]}}, "notes_on_the_results": {"notes": ["Through its 6 Se, Y shares edges with 4 Y and 2 Sc, and corners with 4 Y (Y–Se–Y 125 to 126°) and 2 Sc. Through its 6 Se, each Sc shares edges with 6 Y, and corners with 6 Y.", "No moments survive from a start with parallel spins.", "The band gap is indirect, from Γ to a point near k = (0.56, −0.28, 0.17). The least direct gap lies at Γ. Here k is in the reciprocal axes of the conventional cell."], "on_the_method": {"known_error": "On compounds with a large volume per atom in our tests, it missed measured formation enthalpies by 0.06 eV per atom and volumes by 1.7% on average. Its competing phases and elements may have used any of our builds. Put on one zero, their energies agreed within 0.13 meV per atom in nine of ten, but about one magnetic run in fifty ended in another state."}}, "run_times": {"relaxation_and_ground_state": ["The learned potential PET-MAD, first guess at the structure, which DFT may not use (20 atoms): 12 s on 4 vCPUs (AMD EPYC).", "r²SCAN+rVV10 single point, 2 runs (20 atoms): 9 s (81 k-points) and 12 s (3×3×3 k-mesh, spin-polarised) on 16 vCPUs (AMD EPYC).", "r²SCAN+rVV10 relaxation (20 atoms, 3×3×3 k-mesh, 5 steps): 12 s on 16 vCPUs (AMD EPYC).", "r²SCAN+rVV10 single point with band energies, 4 runs (20 atoms, 3×3×3 k-mesh): from 11 s (bands at 19 k-points) to 17 s (bands at 38 k-points) on 16 vCPUs (AMD EPYC), summing to 57 s.", "Together these used 25 vCPU-minutes."]}}